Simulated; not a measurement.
{"formula": "TaRuB", "space_group": "Pbam", "property": "electric field gradients and quadrupole couplings", "method": {"name": "r²SCAN", "program": "our DFT code", "known_error": "In our tests on 74 crystals, 83 quadrupole couplings of various elements lay typically 10% from the measured ones, and within 25% four times in five, though small ones can be far off."}, "notes": ["The gradients are for atoms at rest. Vzz is the tensor's principal value of largest size. A coupling is the size of eQVzz/h, for the isotope's tabulated quadrupole moment Q (Stone, IAEA, INDC(NDS)-0833, 2021). A site's number counts its element's sites in the structure's order.", "Spin–orbit coupling is left out, which can move the gradients at and beside Ta. In our tests it moved some heavy elements' by next to nothing, and Bi's in Bi₂Se₃ by over half."], "caution": "Some of these results are doubtful; see the notes after them.", "structure": {"cell": {"a": 8.966, "b": 15.577, "c": 3.11}, "sites": [["Ta", "4g", 0.0144, 0.0945, 0], ["Ta", "4g", 0.1872, 0.7032, 0], ["Ta", "4g", 0.199, 0.4953, 0], ["Ru", "4h", 0.0159, 0.5947, 0.5], ["Ru", "4h", 0.0617, 0.235, 0.5], ["Ru", "4h", 0.2211, 0.8557, 0.5], ["B", "4g", 0.1088, 0.3322, 0], ["B", "4h", 0.1048, 0.9972, 0.5], ["B", "4h", 0.2141, 0.0989, 0.5]], "relaxed_in": "r²SCAN", "starting_structure": "a calculated one from the Materials Project"}, "values": {"sites": {"Ta1": {"Vzz_1e21_V_per_m2": -6.97, "asymmetry": 0.82, "isotope": "181Ta", "quadrupole_coupling_size_MHz": 534, "highest_NQR_line_MHz": 106}, "Ta2": {"Vzz_1e21_V_per_m2": -8.28, "asymmetry": 0.64, "isotope": "181Ta", "quadrupole_coupling_size_MHz": 635, "highest_NQR_line_MHz": 130}, "Ta3": {"Vzz_1e21_V_per_m2": -9.45, "asymmetry": 0.2, "isotope": "181Ta", "quadrupole_coupling_size_MHz": 724, "highest_NQR_line_MHz": 155}, "Ru1": {"Vzz_1e21_V_per_m2": 6.17, "asymmetry": 0.45, "isotope": "101Ru", "quadrupole_coupling_size_MHz": 68.6, "highest_NQR_line_MHz": 19.8}, "Ru2": {"Vzz_1e21_V_per_m2": -7.42, "asymmetry": 0.8, "isotope": "101Ru", "quadrupole_coupling_size_MHz": 82.5, "highest_NQR_line_MHz": 22.6}, "Ru3": {"Vzz_1e21_V_per_m2": 6.57, "asymmetry": 0.65, "isotope": "101Ru", "quadrupole_coupling_size_MHz": 73.1, "highest_NQR_line_MHz": 20.5}, "B1": {"Vzz_1e21_V_per_m2": -0.25, "asymmetry": 0.39, "Vzz_axis": "along c", "isotope": "11B", "quadrupole_coupling_size_MHz": 0.241, "highest_NQR_line_MHz": 0.123}, "B2": {"Vzz_1e21_V_per_m2": -0.48, "asymmetry": 0.78, "Vzz_axis": "along c", "isotope": "11B", "quadrupole_coupling_size_MHz": 0.476, "highest_NQR_line_MHz": 0.261}, "B3": {"Vzz_1e21_V_per_m2": -0.56, "asymmetry": 0.49, "Vzz_axis": "along c", "isotope": "11B", "quadrupole_coupling_size_MHz": 0.546, "highest_NQR_line_MHz": 0.284}}}, "ground_state": {"method": "r²SCAN", "program": "our DFT code", "energy_above_hull_meV_per_atom": 0, "magnetic_order": "none"}, "notes_on_the_results": {"notes": ["By Löwdin's projections, B1's p orbital along the axis of Vzz holds 0.87 electrons, and the two across it 0.90 each on average; B2's p orbital along the axis of Vzz holds 0.95 electrons, and the two across it 0.87 each on average; B3's p orbital along the axis of Vzz holds 0.95 electrons, and the two across it 0.90 each on average. These counts move charge from anions to cations, so they compare only between sites with like neighbours, and to about 0.03 electron. In our tests an imbalance of under 0.2 electron followed the gradient poorly.", "At Ta1, Ta2, Ta3, Ru1, Ru2 and Ru3, a coarser mesh of k-points may change the gradient by up to a quarter, or by 0.04 × 10²¹ V/m² where it is small.", "Where the asymmetry is near 1, Vzz's sign and axis say little.", "The remaining notes are on the crystal's structure and ground state.", "Only estimates put some other structures of this formula higher, so one may still be lower. They rest partly on a stored DFT result in ABINIT's r²SCAN, shifted by a fit to the scale of our DFT code's r²SCAN, and partly on a structure that a learned potential relaxed, and DFT didn't."]}, "run_times": {"this_property": ["Our DFT code, r²SCAN single point with electric field gradients, 2 runs (36 atoms): 24 s (120 k-points) and 34 s (252 k-points) on 16 vCPUs (AMD EPYC).", "Our DFT code, r²SCAN single point (36 atoms, 192 k-points): 53 s on 16 vCPUs (AMD EPYC).", "Together these used 30 vCPU-minutes."]}}